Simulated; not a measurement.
{"formula": "Al4SbAs3", "space_group": "P-43m", "property": "barrier to an ion's migration", "of": {"ion": "Al", "charge": 3, "mechanism": "vacancy", "path": "the easiest"}, "method": {"name": "HSE06 in a supercell, on paths from nudged elastic bands in the learned potential PET-MAD", "program": "The DFT code, with UPET 0.3.1 and ASE 3.30 for the paths", "known_error": "In our tests on 21 barriers of charged defects in insulators, nearly all of them vacancies, HSE06 missed the measured one by 0.16 eV on average and was too low in 17, where r²SCAN missed by 0.13 eV; none of those had a charge of over 2, for which supercells err more."}, "notes": ["The barrier is the least energy, above the lowest form of one isolated vacancy, at which the hops that were found join into an endless path. The energy to make the vacancy, its binding to other defects, and zero-point motion are left out.", "The potential's own values come from structures that the learned potential PET-MAD relaxed and DFT didn't. The potential was trained on r²SCAN, and has no notion of charge.", "HSE06 samples the supercell's whole zone with one special k-point.", "The limiting hop is that of DFT's path, and needn't be the one that sets the potential's own barrier.", "Fixed settings of the search for hops, unless a run says otherwise: BFGS relaxes the defect's forms to 0.015 eV/Å or for 150 steps, whichever comes first. A band starts with 5 to 9 images between its ends, and has springs of 1 eV/Å² and the improved tangent. FIRE moves it to 0.3 eV/Å or for 25 steps, and then, with its top image climbing and looser limits for the others, to 0.04 eV/Å or for 80 steps. A band that passes a resting place is split there. A top image that hasn't settled is then moved on its own, by BFGS. A hop is given up if its ends relax to other places, if over 0.12 eV/Å is left on its top image, or if an atom jumps over 2.2 Å between images. In a larger cell BFGS relaxes each form and saddle to 0.01 eV/Å or for 110 steps, with a saddle kept from moving along its band. Any band still running 120 minutes into the search is stopped, and so is any relaxation at 180 minutes.", "Fixed settings of DFT's correction of a hop: it takes up to 10 quasi-Newton steps, which start from the potential's force constants and move no atom over 0.2 Å. They end once the next is predicted to change the energy by under 0.02 eV, or 0.06 after the last that is allowed, and that change is added. A saddle whose first forces reach 0.15 eV/Å (rms) is also tested by a step off it, if any step is left. HSE06 takes its own such steps after the semilocal functional's, from that one's geometry and force constants wherever it has settled the cell.", "The values leave out spin–orbit coupling.", "The remaining notes are on the crystal's structure and ground state.", "Without spin–orbit coupling, a narrow gap in r²SCAN+rVV10 of a compound of Sb, Te, Hg or Tl can be too wide as well as too narrow.", "With spin–orbit coupling a gap in r²SCAN+rVV10 is usually too narrow, so it needn't be nearer the real one than the gap without."], "caution": "Some of these results are doubtful; see the notes after them.", "structure": {"cell": {"a": 5.79}, "sites": [["Al", "4e", 0.2591, 0.2591, 0.2591], ["Sb", "1a", 0, 0, 0], ["As", "3c", 0, 0.5, 0.5]], "relaxed_in": "r²SCAN+rVV10", "starting_structure": "an ordered model of a disordered alloy, made by putting other elements into a structure from the Materials Project or the Crystallography Open Database and relaxing it with the learned potential PET-OMat"}, "values": {"barrier_eV": 1.53, "path_crosses_the_crystal": "in all three directions", "hops_calculated_in_DFT": [{"between": "two Al sites", "length_Å": 4.1, "direction": "along ⟨110⟩", "saddle_above_the_lowest_form_eV": 1.53}, {"between": "two Al sites", "length_Å": 4.24, "direction": "along ⟨110⟩", "saddle_above_the_lowest_form_eV": 1.87}, {"between": "two Al sites", "length_Å": 3.94, "direction": "along ⟨110⟩", "saddle_above_the_lowest_form_eV": 2.07}], "neighbours_of_the_moving_ion": {"at_the_limiting_saddle": "1 As at 2.35 Å, 1 more As at 2.76 Å and 2 Sb at 2.77 to 2.80 Å", "nearest_other_atom_there": "As at 2.89 Å", "nearest_As_there_had_they_not_moved": "2.09 Å", "nearest_As_when_it_is_on_its_lattice_site": "3 at 2.48 Å"}, "by_the_learned_potential_alone": {"barrier_without_size_correction_eV": 1.58, "energies_along_the_limiting_hop_without_size_correction_eV": [0.0, 0.35, 1.21, 1.57, 1.62, 1.58, 1.29, 0.4, 0.01], "limiting_hop_bows_by_Å": 0.8}}, "ground_state": {"method": "r²SCAN+rVV10", "program": "dft", "energy_above_hull_meV_per_atom": 30, "magnetic_order": "none"}, "notes_on_the_results": {"notes": ["The supercell has 64 atoms and repeats every 11.6 Å, with the crystal's lattice held. The vacancy is made by removing Al³⁺, against a uniform background charge, so no polaron goes with it. A real vacancy may take a lower charge than that. The lattice is r²SCAN+rVV10's, and HSE06's own could give another barrier. Nothing is added to HSE06 for the dispersion forces that the ground state's method has. The potential has no notion of charge, so its own energies may be those of another charge.", "The barrier isn't corrected for the strain between the defect and its periodic copies, which is often worth 0.1 eV. The potential's correction, from a cell of 256 atoms (20.1 Å), wasn't applied, since the potential is too far from HSE06 here. By a sum over point charges, the charge's interaction with its copies makes the barrier too high by about 1.2 eV divided by the static permittivity, which wasn't calculated.", "For comparison, r²SCAN+rVV10 by the DFT code puts the limiting saddle 1.53 eV above the same form of the vacancy, in the same supercell, where HSE06 has 1.53.", "On the vacancy as r²SCAN+rVV10 had relaxed it, HSE06 found forces of 0.02 eV/Å (rms), so small that the gain from relaxing was only estimated. On the saddle as r²SCAN+rVV10 had relaxed it, HSE06 found forces of 0.07 eV/Å (rms), and took 1 step, which moved atoms by up to 0.18 Å.", "In the supercell the potential has 1.58 eV for the saddle that limits its own easiest path, and on the same structures, with no atom moved, a second potential, PET-OMat, has 1.41 eV.", "The search follows a limited number of forms and hops, and can miss a lower path. Of 4 candidate hops, 3 were followed to a saddle."]}, "run_times": {"this_property": ["HSE06 single point, 6 runs: from 7 s (8 atoms, 32 k-points) to 71 s (63 atoms, 1 k-point, charged cell) on 16 vCPUs (AMD EPYC), summing to 5.4 min.", "The learned potential PET-MAD, relaxations and nudged elastic bands for a vacancy's hops (63 atoms, at least 3 paths, minima and saddles relaxed again with 255 atoms): 93 s on 16 vCPUs (Intel Xeon).", "The learned potential PET-MAD, finite-difference Hessian to precondition DFT's steps, 4 runs (63 atoms): 37 to 47 s each on 4 vCPUs (Intel Xeon), summing to 2.6 min.", "r²SCAN+rVV10 single point, 25 runs (63 atoms, 1 k-point, charged cell): 16 to 29 s each on 4 vCPUs (AMD EPYC), summing to 7.9 min.", "Together these used 2.6 vCPU-hours."]}}